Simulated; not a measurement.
{"formula": "Ni8Ir2Zn", "space_group": "C2/m", "property": "magnetic ground state among collinear orders", "method": {"name": "r²SCAN", "program": "dft", "known_error": "On metals of V to Ni other than oxides and halides in our tests, it told rightly whether a magnet has a net moment or is an antiferromagnet in 82 of 96, made strong magnets' net moments 14% too large on average, and gave moments to 13 of 22 that have no magnetic order. Its competing phases and elements may have used any of our builds. Put on one zero, their energies agreed within 0.13 meV per atom in nine of ten, but about one magnetic run in fifty ended in another state."}, "notes": ["The moments are spins alone, and a site's is that within a sphere whose radius is about 0.4 of its atom's shortest bond.", "A label such as Ni1 counts that element's sites, in the structure's order.", "The values with spin–orbit coupling rest on a further run, with no atom moved and the spins started along c. All the others leave it out.", "Moments that are too large can reverse the polarisation's sign, as they do in iron.", "In our tests r²SCAN made most magnetic metals' net moments too large, a few by over half. A weak moment can be several times too large, and even a large one may not be real."], "caution": "Some of these results are doubtful; see the notes after them.", "values": {"magnetic_order": "ferromagnetic", "kind_of_order_is_decided_in_this_method": true, "net_moment_μB_per_formula_unit": 6.26, "magnetisation_T": 0.58, "site_moments_μB": {"Ni1": 0.78, "Ni2": 0.67, "Ni3": 0.66, "Ni4": 0.69, "Ir": 0.57, "Zn": -0.03}, "spin_polarisation_at_fermi_level_percent": -57, "with_spin_orbit": {"sizes_of_spin_moments_μB": {"Ni": {"from": 0.63, "to": 0.75}, "Ir": 0.52}, "net_spin_moment_μB_per_formula_unit": 5.98}, "without_it_on_the_same_k_points": {"sizes_of_spin_moments_μB": {"Ni": {"from": 0.65, "to": 0.77}, "Ir": 0.56}, "net_spin_moment_μB_per_formula_unit": 6.22}, "list_of_orders": [{"order": "parallel spins", "energy_meV_per_magnetic_atom": 0}, {"order": "spins opposed in all of the Ni1–Ni1 pairs at 2.44 Å, none of the Ir–Ni2 pairs at 2.48 Å, all of the Ni4–Ni4 pairs at 2.50 Å, none of the Ni2–Ni2 pairs at 2.53 Å, none of the Ir–Ir pairs at 2.60 Å and all of the Ni1–Ni2 pairs at 3.52 Å (0.6 μB on Ni)", "energy_meV_per_magnetic_atom": 19.7}, {"order": "spins opposed in none of the Ni1–Ni1 pairs at 2.44 Å, none of the Ir–Ni2 pairs at 2.48 Å, none of the Ni4–Ni4 pairs at 2.50 Å, none of the Ni2–Ni2 pairs at 2.53 Å, all of the Ir–Ir pairs at 2.60 Å and none of the Ni1–Ni2 pairs at 3.52 Å (0.6 μB on only 3/4 of the Ni and 0.2 μB on Ir)", "energy_meV_per_magnetic_atom": 22}]}, "structure": {"cell": {"a": 12.881, "b": 3.594, "c": 5.677, "beta": 105.68}, "sites": [["Ni", "4i", 0.0875, 0, 0.4549], ["Ni", "4i", 0.1809, 0, 0.9137], ["Ni", "4i", 0.3663, 0, 0.8205], ["Ni", "4i", 0.4543, 0, 0.2759], ["Ir", "4i", 0.2743, 0, 0.3579], ["Zn", "2a", 0, 0, 0]], "relaxed_in": "r²SCAN", "starting_structure": "a calculated one from the Alexandria database"}, "ground_state": {"method": "r²SCAN", "program": "dft", "energy_above_hull_meV_per_atom": 19}, "notes_on_the_results": {"notes": ["By their coarse meshes of k-points, the list's energies can be several meV off.", "The polarisation is averaged over about 0.1 eV, and is negative since it favours the minority spin.", "This is the lowest state found from 46 collinear starts. The list's distances and energies, per Ni or Ir atom, are from rougher runs with fewer k-points, on the structure relaxed from parallel spins. With the two compared states relaxed and with the full k-points, the best other state lies 18.6 meV per Ni or Ir atom higher. The list leaves out further states, from +23 up."]}}